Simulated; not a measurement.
{"formula": "Sr4ZnGa2", "space_group": "I4/mmm", "property": "magnetic ground state among collinear orders", "method": {"name": "r²SCAN", "program": "dft", "known_error": "On metals with no moment on V to Ni or in an f shell in our tests, it told rightly whether a magnet has a net moment or is an antiferromagnet in 4 of 7, gave moments to 7 of 18 that have no magnetic order, and made weak magnets' moments several times too large. Its competing phases and elements may have used any of our builds. Put on one zero, their energies agreed within 0.13 meV per atom in nine of ten, but about one magnetic run in fifty ended in another state."}, "notes": ["The moments are spins alone, and a site's is that within a sphere whose radius is about 0.4 of its atom's shortest bond."], "caution": "Some of these results are doubtful; see the notes after them.", "structure": {"cell": {"a": 7.789, "c": 7.713}, "sites": [["Sr", "8f", 0.25, 0.25, 0.25], ["Zn", "2a", 0, 0, 0], ["Ga", "4c", 0, 0.5, 0]], "relaxed_in": "r²SCAN", "starting_structure": "a calculated one from the Alexandria database"}, "values": {"magnetic_order": "antiferromagnetic", "kind_of_order_is_decided_in_this_method": true, "net_moment_μB_per_formula_unit": 0.0, "site_moments_μB": {"Zn": [0.19, -0.19], "Ga": [0.25, -0.25]}, "list_of_orders": [{"order": "the ground state's order (spins opposed in all of the Zn–Zn pairs at 6.73 Å)", "energy_meV_per_magnetic_atom": -31}, {"order": "spins opposed in half of the Zn–Zn pairs at 6.73 Å", "energy_meV_per_magnetic_atom": -4.2}, {"order": "parallel spins (0.1 μB on Zn)", "energy_meV_per_magnetic_atom": 0}, {"order": "no moments", "energy_meV_per_magnetic_atom": 28}]}, "ground_state": {"method": "r²SCAN", "program": "dft", "energy_above_hull_meV_per_atom": 86}, "notes_on_the_results": {"notes": ["By their coarse meshes of k-points, the list's energies can be several meV off.", "Spins are opposed in all of the Zn–Zn pairs at 6.72 Å and in none at 7.71 Å. The spins form alternating (100) layers, 3.9 Å apart. Only some starts reach its moments, and DFT often gives such a metal moments that the real one lacks, so this one's may not be real.", "This is the lowest state found from four collinear starts. The list's distances and energies, per Zn, are from rougher runs with fewer k-points, on the structure relaxed from parallel spins. With the two compared states relaxed and with the full k-points, this state lies 39 meV per Zn below parallel spins."]}}